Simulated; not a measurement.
{"formula": "CuBr", "space_group": "P4/nmm", "property": "infrared spectrum", "method": {"name": "r²SCAN+rVV10, from the harmonic vibrations at Γ and the Born charges, with the response to a field in r²SCAN", "program": "dft", "known_error": "In our tests of r²SCAN on 200 measured infrared and Raman lines of 41 crystals, half of the frequencies were within 1.6% and nine in ten within 7%, soft ones worst, but no intensity was compared with a measurement."}, "notes": ["Only a few kinds of bond are examined in naming a mode's motion, so it may also stretch others.", "The lines are at their harmonic, transverse frequencies. Stability away from Γ wasn't calculated. Intensities are areas, averaged over directions and for a mole of the formula as it's written. A relative one has the largest as 100, and is null where symmetry forbids the line. Brackets give the direction of the field that is absorbed. Only the main shares of the kinetic energy are given.", "The remaining notes are on the crystal's structure and ground state.", "Another structure of this formula, one from Alexandria in space group I4/m, lies 29 meV per atom below the crystal.", "r²SCAN binds monovalent Cu in halides too weakly against divalent Cu and the metal, by 0.3 to 0.5 eV for each Cu atom in our tests against measurement. So it makes the real CuCl, CuBr and CuI unstable, and halides with less Cu too stable.", "r²SCAN+rVV10 puts Cu's and Ag's filled d levels too high, so such a compound's gap is typically 1 to 2 eV too narrow, and can close."], "values": {"infrared_active_lines": 2, "strongest_line_cm-1": 74, "its_intensity_km_per_mol": 61.4, "total_intensity_km_per_mol": 80.3, "highest_polar_longitudinal_frequency_cm-1": 186, "lines": [{"frequency_cm-1": 51, "symmetry": "Eg", "relative_intensity": null, "raman_active": true, "kinetic_energy": "Cu 52%, Br 48%"}, {"frequency_cm-1": 74, "symmetry": "Eu (⊥ c)", "relative_intensity": 100, "raman_active": false, "kinetic_energy": "Cu 56%, Br 44%", "motion": "stretches Cu–Br"}, {"frequency_cm-1": 94, "symmetry": "B1g", "relative_intensity": null, "raman_active": true, "kinetic_energy": "Cu 100%"}, {"frequency_cm-1": 146, "symmetry": "Eg", "relative_intensity": null, "raman_active": true, "kinetic_energy": "Br 52%, Cu 48%", "motion": "stretches Cu–Br"}, {"frequency_cm-1": 169, "symmetry": "A1g", "relative_intensity": null, "raman_active": true, "kinetic_energy": "Br 100%"}, {"frequency_cm-1": 172, "symmetry": "A2u (∥ c)", "relative_intensity": 31, "raman_active": false, "kinetic_energy": "Cu 56%, Br 44%", "motion": "stretches Cu–Br"}]}, "measured": ["Measured on CuBr (zincblende, F-43m): zone-centre LO phonon 165 cm⁻¹.", "Measured on CuBr (zinc blende, F-43m): zone-centre LO phonon 169 cm⁻¹ (190 K, Raman)."], "structure": {"origin_choice": 2, "cell": {"a": 3.821, "c": 5.845}, "sites": [["Cu", "2a", 0.75, 0.25, 0], ["Br", "2c", 0.25, 0.25, 0.2744]], "relaxed_in": "r²SCAN+rVV10", "starting_structure": "a calculated one from the Materials Project"}, "ground_state": {"method": "r²SCAN+rVV10", "program": "dft", "energy_above_hull_meV_per_atom": 50, "magnetic_order": "none"}, "notes_on_the_results": {"notes": ["By symmetry, the optical modes are A1g + B1g + 2Eg, seen in Raman spectra alone; and A2u + Eu, seen in infrared spectra alone.", "The Born charges, as means over directions and each element's atoms, are 0.98 for Cu and −0.98 for Br."]}, "run_times": {"this_property": ["r²SCAN+rVV10 finite-difference Γ-point phonons with their ground state (4 atoms, 256 k-points): 24 s on 16 vCPUs (Intel Xeon).", "r²SCAN DFPT permittivity and Born charges with their ground state (4 atoms, 256 k-points, further k-points of its own for the field's response): 35 s on 4 vCPUs (Intel Xeon).", "Together these used 8.7 vCPU-minutes."]}}